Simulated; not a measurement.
{"formula": "C30H40S2", "space_group": "P-1", "property": "refractive index and optical absorption", "method": {"name": "r²SCAN+rVV10 by independent particles, moved to HSE06's gap, without excitons, local fields, phonons or spin–orbit coupling", "program": "dft", "known_error": "In our tests on three crystals of molecules or rare-gas atoms the refractive index was 6 to 9% too high, partly because their relaxed cells are denser than the measured ones."}, "notes": ["Local fields, which are strong in a molecule or a molecular ion, would lower the index most along its bonds, and can halve the birefringence.", "The onsets rest on HSE06's gap, which is too narrow in such crystals, and leave out excitons, which lower a real edge and so take back much of that error, or reverse it. In our two tests, that gap lay 0.3 and 0.4 eV above the measured edge of absorption.", "Coordinates of k are in the reciprocal axes of the conventional cell.", "The remaining notes are on the crystal's structure and ground state.", "In a crystal of molecules, the gap in r²SCAN+rVV10 was typically 35 to 45% narrower than by G₀W₀ in our tests."], "values": {"refractive_index_at_long_wavelengths": 1.81, "electronic_permittivity": 3.28, "refractive_index_at_589_nm": 1.88, "refractive_index_at_589_nm_by_polarisation": {"at 50° from c": 1.61, "at 41° from c": 1.92, "at 20° from b": 2.09}, "birefringence_at_long_wavelengths": 0.375, "birefringence_at_589_nm": 0.476, "abbe_number": 14, "onset_of_direct_absorption_at_1_per_μm_eV": 3.65, "onset_above_band_gap_eV": 0.18, "onset_of_direct_absorption_at_10_per_μm_eV": 3.65, "direct_absorption_at_589_nm_per_μm": 0, "efficiency_of_an_ideal_solar_cell_0.5_μm_thick_by_direct_absorption_percent": 0.7}, "structure": {"cell": {"a": 5.073, "b": 10.769, "c": 11.795, "alpha": 107.78, "beta": 98.92, "gamma": 89.99}, "sites": [["C", "2i", 0.0191, 0.3723, 0.1781], ["C", "2i", 0.0329, 0.7661, 0.8659], ["C", "2i", 0.0885, 0.0377, 0.9806], ["C", "2i", 0.1089, 0.1736, 0.0405], ["C", "2i", 0.1932, 0.4159, 0.1196], ["C", "2i", 0.1916, 0.6584, 0.2324], ["C", "2i", 0.2054, 0.9045, 0.3342], ["C", "2i", 0.2069, 0.8444, 0.83], ["C", "2i", 0.2328, 0.1487, 0.4394], ["C", "2i", 0.2333, 0.9763, 0.8864], ["C", "2i", 0.2584, 0.3905, 0.5503], ["C", "2i", 0.2954, 0.5508, 0.1349], ["C", "2i", 0.3091, 0.7919, 0.2415], ["C", "2i", 0.3329, 0.0365, 0.345], ["C", "2i", 0.3623, 0.2815, 0.4539], ["H", "2i", -0.0266, 0.6574, 0.2115], ["H", "2i", -0.0121, 0.9062, 0.3097], ["H", "2i", 0.0154, 0.1517, 0.4154], ["H", "2i", 0.0439, 0.3989, 0.5254], ["H", "2i", 0.0715, 0.5636, 0.7498], ["H", "2i", 0.2393, 0.64, 0.3195], ["H", "2i", 0.2401, 0.8882, 0.4226], ["H", "2i", 0.2667, 0.1298, 0.5266], ["H", "2i", 0.2447, 0.5713, 0.0486], ["H", "2i", 0.2888, 0.37, 0.6365], ["H", "2i", 0.2655, 0.8069, 0.1527], ["H", "2i", 0.2926, 0.0539, 0.2571], ["H", "2i", 0.322, 0.799, 0.7592], ["H", "2i", 0.3253, 0.3016, 0.3673], ["H", "2i", 0.3577, 0.4854, 0.5646], ["H", "2i", 0.3697, 0.036, 0.86], ["H", "2i", 0.5149, 0.555, 0.1535], ["H", "2i", 0.4201, 0.7218, 0.523], ["H", "2i", 0.5279, 0.7929, 0.2633], ["H", "2i", 0.4489, 0.9658, 0.6326], ["S", "2i", 0.3005, 0.2875, 0.0091]], "relaxed_in": "r²SCAN+rVV10", "starting_structure": "a measured one from the Crystallography Open Database"}, "ground_state": {"method": "r²SCAN+rVV10", "program": "dft", "energy_above_hull_meV_per_atom": 72, "magnetic_order": "none"}, "notes_on_the_results": {"notes": ["Every transition is moved up by 0.61 eV, which makes the least direct gap 3.65 eV, as in HSE06. The band gap in HSE06 is 3.47 eV, and without phonons nothing is absorbed between the two.", "The transition across r²SCAN+rVV10's least direct gap, at a point near k = (0.38, 0.33, −0.07), is weak: its Kane energy 2|p|²/m is 0.97 eV, as a mean over polarisations. The first transition at that point whose mean Kane energy is 1 eV or more lies 0.23 eV higher. But absorption is strong just above that gap, so the transition across the least direct gap doesn't describe the edge.", "Some polarisation reaches 1 per μm at 3.65 eV, and at 4.25 eV all of them do, a spread of 0.60 eV. The first polarisation lies at 40° from b and the last at 44° from a, 83° apart.", "Up to 11 eV, the mean ε₂, smoothed by 0.1 eV, has peaks of 5.1 at 4.0 eV and 1.9 at 6.0 eV.", "The remaining notes are on the crystal's structure and ground state.", "Its volume ends 9% smaller than in the measured structure from which it began. The calculation leaves out thermal and zero-point expansion."]}, "run_times": {"this_property": ["HSE06 single point with band energies (72 atoms, 20 k-points, bands at 9 k-points): 72 s on 32 vCPUs (Intel Xeon).", "r²SCAN+rVV10 single point with independent-particle optics (72 atoms, 36 k-points, 18-point k-mesh for the optics, 244 bands, k·p interpolation between the k-points): 28 s on 16 vCPUs (AMD EPYC).", "r²SCAN+rVV10 single point with independent-particle optics (72 atoms, 36 k-points, 1 k-point for the optics, 97 empty bands): 28 s on 16 vCPUs (AMD EPYC).", "Together these used 53 vCPU-minutes."]}}